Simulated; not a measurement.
{"formula": "Sr2H3F", "space_group": "Pmc2_1", "property": "effective masses", "method": {"name": "r²SCAN without spin–orbit coupling or phonons, as the bare bands' conductivity masses, averaged over each edge's carriers at 300 K", "program": "The DFT code and BoltzTraP2 26.3.1", "known_error": "We have no test on bands as narrow as its holes', whose masses depend strongly on the functional, and whose real carriers often hop as small polarons, while in our tests the electrons' masses of 12 semiconductors were 8% off HSE06's."}, "notes": ["A carrier's mass is the harmonic mean over directions.", "The distance to the next band is the least at one k-point, among the states within 0.1 eV of the edge.", "Coordinates of k are in the reciprocal axes of the conventional cell.", "The remaining notes are on the crystal's structure and ground state.", "The gap in r²SCAN is typically 20 to 30% too narrow, by our tests."], "values": {"electron_mass_mₑ": 1.2, "electron_masses_by_direction_mₑ": {"along c": 0.63, "along b": 2.0, "along a": 2.7}, "electron_density_of_states_mass_mₑ": 2.4, "effective_density_of_conduction_states_at_300_K_per_cm3": 9.4e+19, "conduction_bottom_at": "zone-boundary point k = (0.5, 0.5, 0.5)", "distance_to_the_next_conduction_band_eV": 0.0, "hole_mass_mₑ": 4.5, "hole_masses_by_direction_mₑ": {"along a": 2.6, "along b": 5.6, "along c": 10}, "hole_density_of_states_mass_mₑ": 6.8, "effective_density_of_valence_states_at_300_K_per_cm3": 4.5e+20, "valence_top_at": "zone-boundary point k = (0, 0.5, 0)", "distance_to_the_next_valence_band_eV": 0.0}, "structure": {"cell": {"a": 3.773, "b": 7.333, "c": 6.279}, "sites": [["Sr", "2a", 0, 0.1318, 0], ["Sr", "2b", 0.5, 0.3634, 0.4877], ["H", "2a", 0, 0.1815, 0.3846], ["H", "2a", 0, 0.4246, 0.7742], ["H", "2b", 0.5, 0.3204, 0.1001], ["F", "2b", 0.5, 0.0773, 0.7139]], "relaxed_in": "r²SCAN", "starting_structure": "a calculated one from the Alexandria database"}, "ground_state": {"method": "r²SCAN", "program": "dft", "energy_above_hull_meV_per_atom": 22, "magnetic_order": "none"}, "notes_on_the_results": {"notes": ["Two bands meet at the conduction bottom, to within 5 meV."]}, "run_times": {"this_property": ["r²SCAN single point with band energies, 2 runs (12 atoms, 48 k-points): 7 s (bands at 2 k-points) and 17 s (bands at 69 k-points) on 4 vCPUs (Intel Xeon).", "r²SCAN single point with band energies, 5 runs (12 atoms, 48 k-points): from 8 s to 15 s (both of those: bands at 320 k-points) on 16 vCPUs, summing to 53 s.", "BoltzTraP2, band interpolation and Boltzmann transport (12 atoms, 5 bands, 746 irreducible k-points): 25 s on 4 vCPUs (AMD EPYC).", "Together these used 17 vCPU-minutes."]}}